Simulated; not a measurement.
{"formula": "CaCuP", "space_group": "P6_3/mmc", "property": "doping limits", "method": {"name": "r²SCAN supercells of the charged native defects, at one k-point, corrected for their size, and set against HSE06's band edges", "program": "VASP 6.6.1, with our DFT code for the band edges and the permittivity, and pydefect 0.10.1 for the correction", "known_error": "Where two crystals' limits differed by 0.75 eV or more, the one with the lower value had reached the higher measured carrier density in 26 of 26 p-type pairs, mostly against three oxides, and 36 of 47 n-type ones, and in wide gaps the limits can be too hopeful by 0.7 eV or more."}, "notes": ["A limit is the Fermi level at which the first of these native defects costs nothing, and says nothing of whether a dopant dissolves or is shallow."], "caution": "The crystal's structure or ground state is in some doubt; see the notes after the results.", "values": {"host_band_gap_eV": 0.41, "p_type_limit_above_valence_band_eV": -1.9, "n_type_limit_below_conduction_band_eV": 0.04, "growth_for_these_limits": "the best for each doping"}, "structure": {"cell": {"a": 4.01, "c": 7.895}, "sites": [["Ca", "2a", 0, 0, 0], ["Cu", "2c", "1/3", "2/3", 0.25], ["P", "2d", "1/3", "2/3", 0.75]], "relaxed_in": "r²SCAN", "starting_structure": "a calculated one from the Materials Project"}, "ground_state": {"method": "r²SCAN", "program": "our DFT code", "energy_above_hull_meV_per_atom": 0, "magnetic_order": "none"}, "notes_on_the_results": {"notes": ["The limits are from vacancies of Ca, Cu and P; interstitial Ca, Cu and P; the antisites P on Ca, P on Cu, Ca on P, Ca on Cu, Cu on P and Cu on Ca. Net charges are in brackets, with any spin. With its electrons paired, each is taken at its usual charges, or, if it has none, at growing charges of both signs, up to one that is too great for it, and beyond 4 only as far as its ions' full charges lead. Unpaired electrons are tried where one of those states has a level for them. A listed state needn't be the defect's stable one anywhere in the gap, and at a high charge may include carriers that the host traps beside it. The supercell has 48 atoms, and its images lie 10.5 Å apart. There, at one mean-value k-point, away from Γ, VASP relaxed 67 defect structures with PBEsol, and then, with r²SCAN, each defect's best at each charge that it held. A relaxation stops, often at its first step in the second functional, once it is predicted to gain under 4 meV more in the first or 8 meV in the second, and that gain is counted. One that runs out of steps may have up to 50 meV left. The size correction (after Kumagai and Oba) uses a static permittivity of 16.1 to 19.3 by axis, from our DFT code's perturbation theory with r²SCAN. That functional gives this crystal next to no gap, so the permittivity is a rough one, from a coarse k-mesh that avoids the points of high symmetry, and with the response to a field in HSE06.", "Aligned by the mean electrostatic potential, HSE06's valence-band top lies 0.32 eV below r²SCAN's, and its conduction-band bottom 0.12 eV above r²SCAN's, whose bands overlap by 0.03 eV with the supercell's settings. Since its bands meet or nearly do, r²SCAN's edges needn't be the same states as HSE06's, so whatever rests on them is rough. The chemical potentials are bounded by the crystal's competing phases, calculated in our DFT code with r²SCAN at 0 K. Any lower form of its own formula is ignored.", "p-type limit: −1.90 eV, counted from the valence-band top into the gap, and so inside the band. Only with the Fermi level there would P on Cu (2+) and Cu on P (2+) cost nothing. This is in the growth that favours p-type doping most, with chemical potentials, counted from the elements at 0 K, of −2.01 eV for Ca, 0.00 eV for Cu and −0.99 eV for P, in equilibrium with elemental Cu.", "In that growth, with the Fermi level at the valence-band top, the formation energies, in the order in which the donors would pin it, are 3.81 eV for P on Cu (2+), 3.81 eV for Cu on P (2+), 2.61 eV for interstitial Cu (+), 8.23 eV for Ca on P (3+), 2.82 eV for Cu on P (+, spin 1/2), 2.92 eV for P on Cu (+, spin 1/2), 6.12 eV for interstitial Ca (2+), 3.15 eV for the P vacancy (+), 3.67 eV for Ca on Cu (+) and 5.13 eV for interstitial P (+). Where a defect costs more at a greater charge, by these energies it never takes that charge with the Fermi level in the gap. P on Cu (2+) has 3 P at 2.31 to 2.42 Å, where Cu had 3 P at 2.32 Å.", "n-type limit: 0.04 eV, counted from the conduction-band bottom into the gap. With the Fermi level there, the Cu vacancy (−) costs nothing. By HSE06's edges that is too near the edge to tell whether n-type doping is hindered. This is in the growth that favours n-type doping most, with chemical potentials, counted from the elements at 0 K, of −0.69 eV for Ca, 0.00 eV for Cu and −2.30 eV for P, in equilibrium with elemental Cu and solid CaCu₅ from the Materials Project.", "In that growth, with the Fermi level at the conduction-band bottom, the formation energies, in the order in which the acceptors would pin it, are −0.04 eV for the Cu vacancy (−), 1.69 eV for the Ca vacancy (2−), 2.00 eV for Cu on P (2−), 3.62 eV for interstitial P (3−), 4.13 eV for P on Ca (3−), 1.47 eV for Cu on P (−, spin 1/2), 3.26 eV for interstitial P (2−, spin 1/2), 2.27 eV for Cu on Ca (−) and 3.05 eV for interstitial P (−). Where a defect costs more at a greater charge, by these energies it never takes that charge with the Fermi level in the gap. Around the Cu vacancy (−), its 3 nearest P (at first 2.32 Å away) move about 0.05 Å outwards.", "The P vacancy (3+), the P vacancy (2+), interstitial P (3+), interstitial P (2+), P on Ca (+), P on Cu (4+), P on Cu (3+), Ca on P (5+), Ca on P (4+), Cu on P (4+), Cu on P (3+) and P on Ca (−) are left out, since each doesn't hold that charge here, and takes electrons from the valence band or from distant atoms. Ca on P (+), the P vacancy (3−), the P vacancy (−), the P vacancy (2−), P on Ca (5−), P on Ca (4−), Ca on P (−), Cu on P (4−) and Cu on P (3−) are left out, since each doesn't hold that charge here, and gives electrons to the conduction band or to distant atoms. Whether a defect holds a charge was tested only in PBEsol or r²SCAN, so a state that is left out might be held with the Fermi level between r²SCAN's band edge and HSE06's. Both limits lie beyond r²SCAN's own band edges, so such a state could pin the Fermi level sooner. A hole or an electron in a wide orbital that is made of a band's own states is taken to move with that band's edge from r²SCAN to HSE06. The formation energies above include that change, which is 0.64 eV for interstitial P (+), 0.64 eV for P on Cu (2+), 0.32 eV for P on Cu (+, spin 1/2), 0.64 eV for Cu on P (2+), 0.25 eV for interstitial P (3−), 0.12 eV for interstitial P (2−, spin 1/2), 0.50 eV for Cu on P (2−) and 0.12 eV for Cu on P (−, spin 1/2). Far inside a band, a charge state that wasn't calculated can form first. So may one that the defect doesn't hold at the band's edge. Such a limit can therefore be too hopeful, by up to about 1 eV.", "The remaining notes are on the crystal's structure and ground state.", "The ground state's bands, in r²SCAN, touch or overlap only slightly, and that functional can close a real gap."]}, "run_times": {"this_property": ["Our DFT code, r²SCAN single point (6 atoms, 108 k-points): 5 s on 4 vCPUs (AMD EPYC).", "Our DFT code, HSE06 single point with band energies (6 atoms, 196 k-points, bands at 2 k-points): 32 s on 16 vCPUs (AMD EPYC).", "Our DFT code, r²SCAN single point with band energies (6 atoms, 196 k-points, bands at 4 k-points): 7 s on 4 vCPUs (AMD EPYC).", "Our DFT code, r²SCAN DFPT permittivity and Born charges with their ground state (6 atoms, 108 k-points): 2.4 min on 4 vCPUs (AMD EPYC).", "Our DFT code, HSE06 DFPT permittivity and Born charges with their ground state (6 atoms, 108 k-points): 12 min on 16 vCPUs (AMD EPYC).", "Our DFT code, r²SCAN DFPT Γ-point phonons with their ground state (6 atoms, 108 k-points): 7.9 min on 4 vCPUs (AMD EPYC).", "pydefect, finite-size charge corrections, 86 runs: 2 to 4 s each on 4 vCPUs, summing to 3.4 min.", "Its runs, timed or not, include those on the perfect crystal, and any on an element, but not those behind its hull of competing phases."]}}